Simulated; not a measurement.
{"formula": "K4LaPu3O12", "space_group": "I4/mmm", "property": "band gap", "method": {"name": "HSE06, without phonons or spin–orbit coupling", "program": "dft", "known_error": "We have no test on such magnets, and in our tests on four magnetic dioxides of actinides HSE06 missed the measured gap by 0.3 eV on average."}, "notes": ["Whether the gap is direct is left open, since the calculated cell is nearly 4 copies of a smaller one, whose bands it folds together.", "HSE06 with spin–orbit coupling isn't set up here for magnets.", "Spin–orbit coupling, which is left out, splits a partly filled f shell, and may change this gap markedly.", "The remaining notes are on the crystal's structure and ground state.", "A partly filled 5f shell has several states in r²SCAN, and a calculation can end in one that is up to 0.1 eV per atom above the lowest, with another gap and another ranking of the magnetic orders. An order of the 5f electrons can distort a crystal far more here than it really does: in our tests it strained a cubic one by 3.5%.", "r²SCAN puts the filled 5f levels of plutonium too high and the empty ones too low, so the real gap may be much wider than r²SCAN's, as it was by 1.5 to 2 eV in our tests of three dioxides.", "The ground state's two gaps alone don't show whether spin–orbit coupling has inverted the bands.", "r²SCAN can choose the wrong magnetic order, or give one to a crystal that really has none."], "caution": "The crystal's structure or ground state is in some doubt; see the notes after the results.", "structure": {"cell": {"a": 8.656, "c": 8.65}, "sites": [["K", "8f", 0.25, 0.25, 0.25], ["La", "2a", 0, 0, 0], ["Pu", "2b", 0, 0, 0.5], ["Pu", "4c", 0, 0.5, 0], ["O", "4d", 0, 0.5, 0.25], ["O", "4e", 0, 0, 0.2704], ["O", "8i", 0.2732, 0, 0], ["O", "8j", 0.2669, 0.5, 0]], "relaxed_in": "r²SCAN", "starting_structure": "a calculated one from the Alexandria database"}, "values": {"band_gap_eV": 2.12, "gap_type": null, "least_direct_gap_eV": null, "band_gap_with_spin_orbit_eV": null}, "ground_state": {"method": "r²SCAN", "program": "dft", "energy_above_hull_meV_per_atom": 37, "band_gap_eV": 0.59, "band_gap_with_spin_orbit_eV": 0.19, "magnetic_order": "ferrimagnetic"}, "notes_on_the_results": {"notes": ["The remaining notes are on the crystal's structure and ground state.", "The crystal's relaxation began in space group Im-3m with 20 atoms in the primitive cell, and didn't keep that symmetry.", "The ground state's moments on plutonium are the spins alone, without the orbital moments that spin–orbit coupling brings. The real moments on plutonium, and their order, may be quite different, or they may vanish."]}, "run_times": {"this_property": ["HSE06 single point with band energies, 2 runs (20 atoms, 3×3×3 k-mesh, bands at 4 k-points, spin-polarised): 3.8 to 4.7 min each on 16 vCPUs (Intel Xeon).", "PBEsol+U single point, 2 runs (20 atoms, 2×2×2 k-mesh, spin-polarised): 15 to 25 s each on 4 vCPUs (Intel Xeon).", "PBEsol+U search for the lowest filling of the orbitals (20 atoms, 2×2×2 k-mesh, spin-polarised, light settings): 1.8 min on 4 vCPUs (Intel Xeon).", "Together these used 2.4 vCPU-hours."]}}